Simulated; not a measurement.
{"formula": "AcCuPuO6", "space_group": "C2", "property": "Bader charges", "method": {"name": "r²SCAN+U (U = 3 eV on Cu), with Bader's analysis of the density", "program": "our DFT code", "known_error": "In our tests on over 100 crystals, our DFT code's and VASP's mean charges of an element differed by 0.01 e in the median, and by about 0.3 e at most, in perchlorates, where our DFT code's match a calculation with all the electrons."}, "notes": ["Sites are numbered by element in the order of the structure's list, and are given only where an element's atoms differ by 0.05 e or more.", "A Bader charge is not an oxidation state: in a salt it's usually smaller, and in an alloy it also counts how the atoms share the space.", "Our own script averages the atoms' charges, and gives any maximum of the density on a bond between two like atoms of a non-metal or metalloid to those atoms.", "The values leave out spin–orbit coupling.", "The remaining notes are on the crystal's structure and ground state.", "A partly filled 5f shell has several states in r²SCAN, and a calculation can end in one that is up to 0.1 eV per atom above the lowest, with another gap and another ranking of the magnetic orders.", "r²SCAN puts the filled 5f levels of plutonium too high and the empty ones too low, so the real gap may be much wider than r²SCAN's, as it was by 1.5 to 2 eV in our tests of three dioxides.", "With spin–orbit coupling a gap in r²SCAN+U is usually too narrow, so it needn't be nearer the real one than the gap without.", "r²SCAN+U can choose the wrong magnetic order, or give one to a crystal that really has none."], "caution": "The crystal's structure or ground state is in some doubt; see the notes after the results.", "structure": {"cell": {"a": 5.642, "b": 8.857, "c": 5.421, "beta": 93.75}, "sites": [["Cu", "2a", 0, 0, 0], ["Ac", "2b", 0, 0.3049, 0.5], ["Pu", "2a", 0, 0.6626, 0], ["O", "4c", 0.1281, 0.8314, 0.2135], ["O", "4c", 0.1461, 0.5182, 0.2315], ["O", "4c", 0.1889, 0.1517, 0.1857]], "relaxed_in": "r²SCAN+U (U = 3 eV on Cu)", "starting_structure": "a calculated one from the Alexandria database"}, "values": {"mean_charges_e": {"Cu": 1.23, "Ac": 2.41, "Pu": 2.74, "O": -1.06}, "charges_of_unlike_sites_e": {"O1": -1.05, "O2": -1.03, "O3": -1.11}, "mean_basin_volumes_Å3": {"Cu": 9.5, "Ac": 22.8, "Pu": 12.9, "O": 15.0}}, "ground_state": {"method": "r²SCAN+U", "program": "our DFT code", "energy_above_hull_meV_per_atom": 40, "magnetic_order": "antiferromagnetic"}, "notes_on_the_results": {"notes": ["The remaining notes are on the crystal's structure and ground state.", "The ground state's moments on plutonium are the spins alone, without the orbital moments that spin–orbit coupling brings. The real moments on plutonium, and their order, may be quite different, or they may vanish."]}, "run_times": {"this_property": ["Our DFT code, r²SCAN+U single point with Bader charges (18 atoms, 180 k-points, spin-polarised): 74 s on 16 vCPUs (Intel Xeon)."]}}